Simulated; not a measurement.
{"formula": "I", "space_group": "Cmce", "property": "band gap", "method": {"name": "HSE06, without phonons or spin–orbit coupling, but for the values that name the coupling", "program": "dft", "known_error": ""}, "notes": ["HSE06's band edges were sought on its k-mesh, at points where the ground state's bands lie at or near their edges, and where its own levels pointed to a narrower gap. So a place that symmetry doesn't fix is usually taken from those bands, and is only rough.", "The change that spin–orbit coupling makes to the gap is from HSE06 made self-consistent with it.", "Coordinates of k are in the reciprocal axes of the conventional cell."], "caution": "The crystal's structure or ground state is in some doubt; see the notes after the results.", "structure": {"cell": {"a": 7.337, "b": 4.545, "c": 9.757}, "sites": [["I", "8f", 0, 0.1622, 0.1207]], "relaxed_in": "r²SCAN+rVV10", "starting_structure": "a measured one from the Crystallography Open Database"}, "values": {"band_gap_eV": 1.67, "gap_type": "indirect", "valence_top_at": "zone-boundary point k = (0.5, 0.5, 0.5)", "conduction_bottom_at": "near k = (1, 0.11, 0)", "least_direct_gap_eV": 1.97, "least_direct_gap_at": "Γ", "band_gap_with_spin_orbit_eV": 1.44, "least_direct_gap_with_spin_orbit_eV": 1.86}, "measured": ["The measured band gap is 1.3 eV, at an unstated temperature, taken here to be of the form with space group Cmce (quoted by Kothakonda et al., arXiv:2208.02841, 2022).", "A measured gap includes the effects of vibrations and of spin–orbit coupling, which usually narrow it, and an optical one is lower again by the exciton's binding. Where the gap is indirect, a value that isn't said to be direct or indirect may be the lowest direct gap.", "Measured: band gap 1.3 eV.", "Measured: band gap 1.24 eV."], "ground_state": {"method": "r²SCAN+rVV10", "program": "dft", "energy_above_hull_meV_per_atom": 0, "band_gap_eV": 1.14, "band_gap_with_spin_orbit_eV": 0.94, "magnetic_order": "none"}, "notes_on_the_results": {"notes": ["The remaining notes are on the crystal's structure and ground state.", "Learned potentials relaxed some other structures of this formula and put them higher, and DFT didn't calculate them, so one may still be lower."]}, "run_times": {"this_property": ["HSE06 single point with band energies, 2 runs (4 atoms): 9 s (32 k-points, bands at 2 k-points) and 23 s (147 k-points, bands at 8 k-points) on 16 vCPUs (Intel Xeon).", "HSE06+SOC single point with band energies (4 atoms, 32 k-points, bands at 2 k-points): 96 s on 16 vCPUs (Intel Xeon).", "Together these used 34 vCPU-minutes."]}}